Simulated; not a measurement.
{"material": "amorphous HfO₂ on InSb", "family": "amorphous insulators on silicon, germanium and other cubic channels", "design": {"channel": "InSb", "host": "Hf", "guest": null, "share": 0.2, "nitrogen": 0}, "what": "band alignment of amorphous HfO₂ and InSb(001), as the mean of 10 stacks", "method": "A stack is periodic, with two abrupt interfaces on InSb(001), and has no native oxide, interlayer, hydrogen or fixed charge. Both of the channel's faces end in In. The insulator has just enough extra anions to take the electrons of the faces' cut bonds. The insulator was melted and quenched between the faces by the learned potential PET-MAD, with every mass set to 25 u, under restraints that keep the channel whole, its back bonds free of anions, the anions apart and the film unpolarised. Then r²SCAN relaxed it for up to about eight steps at one k-point, with the channel's inner planes held, and lined up the two sides by the potentials at their atoms. The insulator's edges are medians over 6 cells of the glass alone, which PET-MAD quenched and r²SCAN relaxed. They are from PBE0 with 1/ε∞ of exact exchange, in one snapshot of PET-MAD's zero-point and 300 K vibrations. The channel's edges are HSE06's at r²SCAN's lattice, with the valence edge raised as spin–orbit coupling raises r²SCAN's. The code is our DFT code, but for the channel's lattice and spin–orbit shift and the glass's ε∞, which are VASP's. The optical permittivity is from r²SCAN in VASP.", "check_against_measurements": {"summary": "This method failed its check, against internal photoemission from one group on 12 channels and photoemission from seven groups on silicon. Between channels, a change in the insulator's conduction edge over the channel's valence edge was 0.68 eV off (root mean square), where 0.5 was allowed and predicting no change gives 0.70. A change of insulator was 0.69 eV off for electrons, against 0.64, and 0.87 for holes, against 0.92. Without silica, both were about twice as far off as predicting no change. Against internal photoemission, the conduction edges of insulators other than silica lay 0.5 eV too low on silicon, on average, and 0.5 eV too high on germanium. Barriers for holes were 0.7 eV too high on average, and Al₂O₃'s and HfO₂'s on silicon 0.9 to 2.3 eV too high. Nine of the alloy channels weren't compared, SiGe among them. The channel's gap, which the barrier for electrons subtracts, is unchecked, as are the density, the permittivity and the bonds.", "properties": {}}, "caveats": ["The potential feels no long-range field, and it sets where the ions near the interface end up, and so the interface's dipole. Melting eight pairs again in r²SCAN moved their mean barriers by up to 0.7 eV, and the standard errors leave that out.", "A stack has a gap if r²SCAN gives it over 0.3 eV at its one k-point. The others are averaged in, and the mean is unsound if they are the majority.", "By our own rule, a cell is partly crystallised if its cations' strongest Bragg peak is over half a perfect crystal's. Glassy ones have 0.15 to 0.4 of it, and some lie between.", "The hybrid's gaps of these glasses can miss those of real films by about 2 eV either way. Silica's is 9.9 eV against a measured 8.9 (Afanas'ev and Stesmans, 2000)."], "caution": "Some of these results are doubtful; see the notes after them.", "percent_of_stacks_with_a_gap": 100.0, "channel_gap_ev": 0.017, "values": {"electron_barrier_ev": 3.349, "hole_barrier_ev": 2.868, "insulator_gap_ev": 6.233, "density_g_cm3": 8.912, "optical_permittivity": 4.128}, "standard_errors_of_sampling": {"electron_barrier_ev": 0.095, "hole_barrier_ev": 0.117, "insulator_gap_ev": 0.142, "density_g_cm3": 0.178, "optical_permittivity": 0.071}, "standard_deviation_between_stacks_ev": 0.238, "with_the_glass_edges_from": {"r2scan": {"electron_barrier_ev": 2.694, "hole_barrier_ev": 1.942}, "hse06": {"electron_barrier_ev": 3.099, "hole_barrier_ev": 2.647}, "dielectric_dependent_pbe0_at_rest": {"electron_barrier_ev": 3.454, "hole_barrier_ev": 2.956}}, "partly_crystallised_but_counted_with_the_rest": {"stacks": "0 of 10", "cells_of_the_glass": "0 of 6"}, "definitions": "The barrier for holes is the channel's valence edge less the insulator's, and that for electrons is the insulator's conduction edge less the channel's. By our own rule, the glass's valence edge passes over one filled level for every 20 anions, which in oxides usually puts it 0.2 to 0.7 eV under the highest, and with nitrogen can put it further. Its conduction edge passes over up to as many empty levels that are spread over fewer than ten atoms.", "notes_on_the_results": {"caveats": ["The channel has next to no gap in this calculation, and any that the real one has would lower the barrier for electrons."]}, "run_times": ["r²SCAN and HSE06 on the channel's crystal in our DFT code (8 atoms): 59 s on 16 vCPUs (AMD EPYC).", "melt, quench and vibrations of the glass with PET-MAD, 6 runs (99 atoms): 858 to 1,550 s each on 4 vCPUs (AMD EPYC, Intel Xeon).", "r²SCAN relaxation of the glass in our DFT code, 6 runs (99 atoms): 121 to 575 s each on 16 vCPUs (AMD EPYC, Intel Xeon).", "levels of the glass in our DFT code, once with HSE06 and twice with dielectric-dependent PBE0, 6 runs (99 atoms): 457 to 883 s each on 16 vCPUs (AMD EPYC, Intel Xeon).", "melt and quench of the insulator on the channel with PET-MAD, 10 runs (274 atoms): 652 to 1,448 s each on 16 vCPUs (AMD EPYC, Intel Xeon).", "r²SCAN relaxation of the stack in our DFT code, 10 runs (274 atoms): 371 to 1,064 s each on 16 vCPUs (AMD EPYC)."]}